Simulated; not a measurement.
{"formula": "Y2In3", "space_group": "Cmce", "property": "orbital make-up of the electronic states", "method": {"name": "r²SCAN, with Löwdin's projections of the states", "program": "our DFT code", "known_error": "In our tests on 61 crystals, our DFT code and VASP agreed within 0.05 eV on a centre and 1 point on a share nine times in ten, but another choice of orbitals often changes a share by 10 to 60% of itself, and typically moves a centre by 0.1 eV, or by 0.3 for an early metal's d and 0.7 for a metal's p."}, "notes": ["Our DFT code projects the states on free atoms' orbitals, made orthogonal by Löwdin's method, and our own script averages over energy, so counts and shares are approximate.", "A shell's centre is the mean energy of the middle 80% of its filled states, over all its element's atoms, and its marks are the means around their 10% and 90% points. Its count includes its share of the bonds, so a formally empty shell has one too.", "Energies are from the Fermi level, and states are counted down to −17 eV. A shell may have gaps between its marks, so its centre is a mean and needn't be a level. Weight in a distant band can pull a mark far out, and the centre too.", "Densities of states are of both spins, and are converged to about 5%, except beside narrow peaks and in dips. Those at the Fermi level are averaged over about 0.1 eV, so beside a steep edge they take in its tail.", "The rest of the states lies in shells that aren't named, such as most elements' outer s, or in no orbital, as between the atoms. Most metals' empty p shells aren't projected on, so their neighbours' counts and shares take in part of that weight.", "The d shell of Y is wide enough to take in part of the neighbours' states, so its weight in the filled states and at the Fermi level can be too high.", "These states are calculated without spin–orbit coupling, which would split In 5p."], "caution": "The crystal's structure or ground state is in some doubt; see the notes after the results.", "structure": {"cell": {"a": 6.181, "b": 10.584, "c": 8.226}, "sites": [["Y", "8f", 0, 0.1495, 0.3979], ["In", "4a", 0, 0, 0], ["In", "8e", 0.25, 0.3824, 0.25]], "relaxed_in": "r²SCAN", "starting_structure": "a guess, made by putting other elements into a known structure and scaling its cell"}, "values": {"filled_shells": {"Y 4d": {"electrons_per_atom": 2.0, "centre_eV": -1.5, "lower_mark_eV": -5.3, "upper_mark_eV": -0.2}, "In 5s": {"electrons_per_atom": 1.0, "centre_eV": -5.87, "lower_mark_eV": -8.3, "upper_mark_eV": -2.3}, "In 5p": {"electrons_per_atom": 2.3, "centre_eV": -2.57, "lower_mark_eV": -6.7, "upper_mark_eV": -0.5}}, "states_at_the_fermi_level_per_eV_per_atom": 0.71, "mean_states_per_eV_per_atom_in_ranges_from_the_fermi_level": {"−1.5 to 0 eV": 0.68, "−0.3 to 0 eV": 0.87, "0 to 0.3 eV": 0.67, "0 to 1.5 eV": 0.47}, "shares_at_the_fermi_level_percent": {"Y 4d": 63, "In 5p": 30, "In 5s": 3, "the rest": 4}, "states_at_the_fermi_level_per_eV_per_atom_of_its_element": {"Y 4d": 1.11, "In 5s": 0.037, "In 5p": 0.35}}, "ground_state": {"method": "r²SCAN", "program": "our DFT code", "energy_above_hull_meV_per_atom": 123, "magnetic_order": "none"}, "notes_on_the_results": {"notes": ["Within 1.5 eV of the Fermi level the density of states, per eV and atom and averaged over about 0.1 eV, is highest (0.92) at −0.25 eV. It stays above half of that from −1.98 to +0.78 eV, which reaches beyond those 1.5 eV. Within 1.5 eV of the Fermi level it is lowest (0.25) at +1.25 eV.", "The remaining notes are on the crystal's structure and ground state.", "Another structure of this formula, one from Alexandria in space group Fdd2, lies 104 meV per atom below the crystal."]}, "run_times": {"this_property": ["Our DFT code, r²SCAN single point with density of states (10 atoms, 245 k-points, 1,152-point k-mesh for the density of states): 16 s on 16 vCPUs (AMD EPYC)."]}}